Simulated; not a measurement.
{"formula": "Ba5Ag2F12", "space_group": "C2/m", "property": "elastic stiffness", "method": {"name": "r²SCAN, from the stresses under small strains with the atoms relaxed, at 0 K", "program": "dft", "known_error": "In our tests of r²SCAN on semiconductors and insulators without moments, the bulk modulus was typically 6% from the measured one (167 crystals), and the shear modulus 4%, mostly too high (57)."}, "notes": ["The remaining notes are on the crystal's structure and ground state.", "r²SCAN puts Cu's and Ag's filled d levels too high, so such a compound's gap is typically 1 to 2 eV too narrow, and can close."], "caution": "Some of these results are doubtful; see the notes after them.", "values": {"bulk_modulus_GPa": null, "shear_modulus_GPa": null, "young_modulus_GPa": null, "poisson_ratio": null, "elastically_stable": null, "elastic_constants_GPa": null, "density_g_per_cm3": 4.96}, "structure": {"cell": {"a": 13.906, "b": 6.626, "c": 8.566, "beta": 106.61}, "sites": [["Ag", "4g", 0, 0.2127, 0], ["Ba", "2c", 0, 0, 0.5], ["Ba", "4i", 0.3029, 0, 0.1599], ["Ba", "4i", 0.3223, 0, 0.6556], ["F", "4i", 0.06, 0, 0.2462], ["F", "4i", 0.492, 0, 0.2121], ["F", "8j", 0.1598, 0.2469, 0.5835], ["F", "8j", 0.1735, 0.2858, 0.0849]], "relaxed_in": "r²SCAN", "starting_structure": "a calculated one from the Alexandria database"}, "ground_state": {"method": "r²SCAN", "program": "dft", "energy_above_hull_meV_per_atom": 97, "magnetic_order": "none"}, "notes_on_the_results": {"notes": ["A strain of about 1% moves atoms by up to 2.02 Å, and that cell ends about 46 meV per atom below the relaxed crystal. So the crystal is unstable, or only a small barrier keeps it from a lower structure, and there are no reliable elastic constants. Atoms of the site F1, counting that element's sites in the structure's order, move furthest, one of them roughly along [1−20], under the strain ε₅ = +1.5%, ε₆ = −1.5% (x along a and y in the plane of a and b).", "A linear fit to the stresses all the same gives, in GPa, C₁₁ = 44.3, C₁₂ = 38.4, C₁₃ = 18.1, C₂₂ = 71.5, C₂₃ = 35.2, C₃₃ = 64.1, C₄₄ = 16.6, C₅₅ = 19.1, C₆₆ = 16.7, C₁₅ = 3.0, C₂₅ = −0.1, C₃₅ = 0.4, C₄₆ = 0.2 (atoms relaxed under strains of about 1%, x along a and y in the plane of a and b). Hill's mean of those gives a bulk modulus of 37.4 GPa and a shear modulus of 15.4 GPa. These numbers may be far off, and don't count as results.", "That fit includes the lower structure's stress, so its numbers aren't this crystal's."]}, "run_times": {"this_property": ["r²SCAN relaxation in a fixed cell for the elastic constants, 8 runs (19 atoms, 50 k-points): from 10 s (5 steps) to 95 s (14 steps) on 16 vCPUs (AMD EPYC), summing to 5.0 min."]}}